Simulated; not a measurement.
{"formula": "Pb2EuAtF5", "space_group": "P4/nmm", "property": "Mössbauer parameters", "of": {"nucleus": "151Eu"}, "method": {"name": "r²SCAN", "program": "dft", "known_error": "In our tests its isomer shifts missed 26 measured ones by 1.3 mm/s on average, of a range of 14."}, "notes": ["The parameters are for atoms at rest. Velocities are for the γ ray of 21.54 keV. The coupling is eQVzz, for the ground level's tabulated quadrupole moment Q of +903 mb (Stone, IAEA, INDC(NDS)-0833, 2021).", "The isomer shift is against EuF₃, from the density at the nucleus by a straight line that is fitted to the measured shifts of 26 sites. It spreads the shifts of Eu(II) about half as widely again as they are measured. For Eu(III) it has held only in oxides and a fluoride. Beside Cl and Br, r²SCAN left that ion partly divalent, and its shift 4 mm/s too low. We haven't compared this nucleus's calculated couplings with measured ones.", "Spin–orbit coupling is left out, which can move the gradients at and beside Pb, Eu and At. In our tests it moved some heavy elements' by next to nothing, and Bi's in Bi₂Se₃ by over half.", "The gradients are those of the magnetic state, whose order, uneven filling of the orbitals or slight distortion can give a site a gradient or an asymmetry that the structure's symmetry forbids.", "In a metal, Eu that is really trivalent or of intermediate valence can come out too nearly divalent, with a shift that is several mm/s too low.", "The remaining notes are on the crystal's structure and ground state.", "Nearly all the compounds of At from which the hull is built are copies of like elements' compounds, so a missing competing phase is likelier than usual.", "r²SCAN can make the volume of a compound of divalent Eu 5% too small. Spin–orbit coupling, left out unless a result names it, is strong in At. In our r²SCAN tests it raised four astatides' formation energies by 0.2 eV per At atom, lowered KAtF₄'s by as much, and narrowed the astatides' gaps by up to 0.9 eV.", "Going by its formulas, the lowest mixture of competing phases holds more trivalent Eu than the crystal does. r²SCAN binds that ion too weakly, and so puts the crystal too low against that mixture, by up to about 30 meV per atom.", "r²SCAN can choose the wrong magnetic order in a metal."], "caution": "The crystal's structure or ground state is in some doubt; see the notes after the results.", "structure": {"origin_choice": 2, "cell": {"a": 6.021, "c": 9.828}, "sites": [["Pb", "2c", 0.25, 0.25, 0.2542], ["Pb", "2c", 0.25, 0.25, 0.7123], ["Eu", "2a", 0.75, 0.25, 0], ["At", "2b", 0.75, 0.25, 0.5], ["F", "2c", 0.25, 0.25, 0.0242], ["F", "8j", 0.0116, 0.0116, 0.8388]], "relaxed_in": "r²SCAN", "starting_structure": "a guess, made by putting other elements into another crystal's structure, with its cell estimated from like compounds, by learned potentials and a fit to DFT's volumes"}, "values": {"sites": {"Eu": {"isomer_shift_mm_per_s": -15.7, "quadrupole_coupling_mm_per_s": 5.79, "Vzz_1e21_V_per_m2": 4.6, "asymmetry": 0, "Vzz_axis": "along c"}}}, "ground_state": {"method": "r²SCAN", "program": "dft", "energy_above_hull_meV_per_atom": 83, "magnetic_order": "ferromagnetic", "kind_of_order_is_decided_in_this_method": false}, "notes_on_the_results": {"notes": ["No hyperfine field is given, since in our tests at Eu and Gd its contact part was 3 to 8 times the whole measured field.", "The remaining notes are on the crystal's structure and ground state.", "The magnetic order is undecided, since the lowest states are too close to rank with confidence.", "r²SCAN puts europium's filled 4f states too high, which often closes a gap, and then makes its magnetic order unreliable. In that functional the crystal's electrons nearly fill whole bands, so the real one may well be a semiconductor.", "Spin–orbit coupling takes the ground state's density of states at the Fermi level from 0.15 to 0.00 per eV per atom."]}, "run_times": {"this_property": ["r²SCAN single point with electric field gradients, 2 runs (18 atoms, spin-polarised): 1.7 min (512 k-points) and 1.9 min (256 k-points) on 16 vCPUs (Intel Xeon)."]}}